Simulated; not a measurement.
{"formula": "Sr4Ti4O11", "space_group": "Pmm2", "property": "band gap", "method": {"name": "HSE06, without phonons or spin–orbit coupling", "program": "dft", "known_error": "In our tests HSE06 left no gap in two magnets that are measured to have one of about 1 eV or more."}, "notes": ["The calculation keeps the crystal's symmetry, so it could miss a gap that needs orbitals or charges to order, or atoms to pair.", "The remaining notes are on the crystal's structure and ground state.", "r²SCAN+U can choose the wrong magnetic order, or give one to a crystal that really has none."], "caution": "The crystal's structure or ground state is in some doubt; see the notes after the results.", "values": {"band_gap_eV": 0.0, "sizes_of_the_largest_moments_within_atomic_spheres_μB": {"Ti": 0.26}}, "structure": {"cell": {"a": 5.548, "b": 7.81, "c": 5.554}, "sites": [["Sr", "1a", 0, 0, 0.0004], ["Sr", "1b", 0, 0.5, 0], ["Sr", "1c", 0.5, 0, 0.4956], ["Sr", "1d", 0.5, 0.5, 0.4988], ["Ti", "2g", 0, 0.2542, 0.4998], ["Ti", "2h", 0.5, 0.242, 0.9968], ["O", "1a", 0, 0, 0.5185], ["O", "1b", 0, 0.5, 0.475], ["O", "1c", 0.5, 0, 0.972], ["O", "4i", 0.2527, 0.2694, 0.7519], ["O", "4i", 0.2538, 0.2476, 0.2453]], "relaxed_in": "r²SCAN+U (U = 1.4 eV on Ti)", "starting_structure": "a calculated one from the Open Quantum Materials Database"}, "ground_state": {"method": "r²SCAN+U", "program": "dft", "energy_above_hull_meV_per_atom": 45, "band_gap_eV": 0.0, "magnetic_order": "ferromagnetic", "kind_of_order_is_decided_in_this_method": false}, "notes_on_the_results": {"notes": ["It isn't counted as a half-metal in HSE06: the minority spin has a gap of 3.82 eV, but the Fermi level lies at or beyond its upper edge.", "The remaining notes are on the crystal's structure and ground state.", "The crystal's relaxation began in space group Pm with 19 atoms in the primitive cell, and ended within 0.03 Å of the higher symmetry of space group Pmm2.", "The lowest calculated mixture of competing phases rests on the fitted energy of Ti, with which that metal's compounds are usually off by 0.1 eV for each of its atoms, and seldom by over 0.3. Alloys and other metal-rich compounds of Ti are left out in r²SCAN+U, and one of them might lower the mixture.", "The magnetic order is undecided, since the lowest states are too close to rank with confidence.", "The gap depends on the order: in r²SCAN+U and on the same k-points, another state, with opposed spins and no net moment, has a gap of 0.31 eV.", "The crystal comes out as a metal with its U, which suits insulators: a U favours moments, and an order of charges or orbitals that would open a gap can be missed."]}, "run_times": {"this_property": ["HSE06 single point with band energies, 2 runs (19 atoms, 64 k-points, bands at 6 k-points, spin-polarised): 11 to 12 min each on 16 vCPUs (AMD EPYC).", "PBEsol+U single point, 2 runs (19 atoms, 12 k-points, spin-polarised): 10 to 24 s each on 4 vCPUs.", "PBEsol+U search for the lowest filling of the orbitals (19 atoms, 12 k-points, spin-polarised, light settings): 34 s on 4 vCPUs (Intel Xeon).", "Together these used 6.1 vCPU-hours."]}}